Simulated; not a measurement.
{"formula": "Fe2Co5", "space_group": "P-1", "property": "relaxed structure and formation energy", "method": {"name": "r²SCAN", "program": "dft", "known_error": "On magnetic metals in our tests, it missed measured formation enthalpies by 0.08 eV per atom and volumes by 2% on average. Its competing phases and elements may have used any of our builds. Put on one zero, their energies agreed within 0.13 meV per atom in nine of ten, but about one magnetic run in fifty ended in another state."}, "notes": ["A learned potential took the relaxation's first steps, and DFT finished it. No distortion of lower symmetry was looked for, except any that an order of spins or orbitals brings, so the crystal may be unstable against one.", "The hull is built from a list of measured and predicted phases of these elements, in the same method. Most of those were relaxed by a learned potential and then loosely by DFT, which in a few left the potential's cell as it was.", "In our tests the cohesive energies of 22 transition metals missed by 0.4 eV per atom on average, and a compound carries its elements' errors in proportion.", "The states at the Fermi level are averaged over about 0.1 eV.", "A label such as Co1 counts that element's sites, in the structure's order.", "The formation energy is relative to ferromagnetic bcc Fe and ferromagnetic fcc Co (lower in r²SCAN than its usual form).", "r²SCAN puts the magnetic metals Cr, Fe and Co too low in energy beside many of their compounds, so one that has been made can seem unstable, most of all where that element is among its competing phases. In our tests, the formation energies of CoSb, Co₂P, Zr₂Co, HfCo₂, FeGe, FeSi and Cr₃Si lay about 0.1 to 0.2 eV per atom above measured ones, but those of Pt's alloys with Cr or Fe (CrPt₃, FePt, FePt₃ and Fe₃Pt) lay about as far below.", "r²SCAN can give a metal moments that are too large, or that the real one lacks, and can choose the wrong order."], "structure": {"cell": {"a": 2.444, "b": 6.14, "c": 6.139, "alpha": 118.18, "beta": 97.56, "gamma": 97.8}, "sites": [["Fe", "2i", 0.4226, 0.7171, 0.5715], ["Co", "1a", 0, 0, 0], ["Co", "2i", 0.1415, 0.573, 0.8568], ["Co", "2i", 0.291, 0.1447, 0.7157]], "relaxed_in": "r²SCAN", "before_relaxation": {"source": "a calculated one from the Alexandria database", "space_group": "P-1", "cell": {"a": 2.471, "b": 6.058, "c": 6.161, "alpha": 115.88, "beta": 100.09, "gamma": 98.51}, "sites": [["Fe", "2i", 0.4322, 0.7155, 0.5733], ["Co", "1a", 0, 0, 0], ["Co", "2i", 0.1642, 0.5652, 0.855], ["Co", "2i", 0.3353, 0.1393, 0.7133]]}}, "values": {"formation_energy_eV_per_atom": -0.078, "energy_above_hull_meV_per_atom": 48, "cohesive_energy_eV_per_atom": 4.79, "band_gap_eV": 0.0, "states_at_fermi_level_per_eV_per_atom": 0.77, "unenhanced_sommerfeld_coefficient_mJ_per_K2_per_mol_of_atoms": 1.82, "density_g_per_cm3": 8.61, "volume_Å3_per_atom": 11.2, "magnetic_order": "ferromagnetic", "kind_of_order_is_decided_in_this_method": true, "net_moment_μB_per_formula_unit": 15.2, "dimensions_of_bonding": 3, "is_polar": false, "nearest_neighbours_Å": {"Co–Co": 2.43, "Fe–Co": 2.43}, "neighbours": {"Fe": "10 Co (5 at 2.43 to 2.44 and 5 at 2.81 to 2.84 Å) and 4 Fe (2 at 2.44, 1 at 2.48 and 1 at 2.82 Å)", "Co1": "10 Co (2 at 2.43, 4 at 2.44 and 4 at 2.81 Å) and 4 Fe (2 at 2.44 and 2 at 2.81 Å)", "Co2": "10 Co (6 at 2.43 to 2.45 and 4 at 2.81 to 2.84 Å) and 4 Fe (2 at 2.44, 1 at 2.83 and 1 at 2.84 Å)", "Co3": "4 Fe (2 at 2.43, 1 at 2.81 and 1 at 2.82 Å) and 10 Co (6 at 2.43 to 2.46 and 4 at 2.81 to 2.82 Å)"}, "lowest_mixture_of_other_formulas": [{"formula": "Fe3Co4", "space_group": "I4/mmm", "share_of_atoms": 0.667, "formation_energy_eV_per_atom": -0.189, "structure_is_from": "Alexandria"}, {"formula": "Co", "share_of_atoms": 0.333}], "energy_above_that_mixture_meV_per_atom": 48}, "notes_on_the_results": {"notes": ["Another structure of this formula, one from Alexandria in space group C2/m, lies 37 meV per atom below the crystal. That structure has a formation energy of −0.115 eV per atom and 11.2 Å³ per atom, and is listed with 7 atoms in its primitive cell. On its own mesh of k-points, that structure's gap is zero in r²SCAN."]}, "run_times": {"relaxation_and_ground_state": ["The learned potential PET-OMat, first guess at the structure, which DFT may not use (7 atoms): 7 s on 4 vCPUs (Intel Xeon).", "r²SCAN single point, 2 runs (7 atoms): 15 s (128 k-points, spin-polarised) and 15 s (480 k-points, light settings) on 4 vCPUs (AMD EPYC).", "r²SCAN single point, 45 runs (spin-polarised): from 7 s (7 atoms, 480 k-points, light settings) to 32 s (14 atoms, 540 k-points) on 16 vCPUs (AMD EPYC), summing to 11 min.", "r²SCAN relaxation, 5 runs (spin-polarised): from 31 s (7 atoms, 540 k-points, 6 steps) to 1.7 min (28 atoms, 144 k-points, 7 steps) on 16 vCPUs (AMD EPYC), summing to 4.4 min.", "r²SCAN single point with band energies, 4 runs (7 atoms, 1,280 k-points, spin-polarised): from 33 s (bands at 423 k-points) to 36 s (bands at 422 k-points) on 16 vCPUs (AMD EPYC), summing to 2.3 min.", "Together these used 4.8 vCPU-hours."]}}